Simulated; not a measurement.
{"formula": "C10H8Br2CdCl2N2", "space_group": "P2_1/c", "property": "Bader charges", "method": {"name": "r²SCAN+rVV10, with Bader's analysis of the density", "program": "our DFT code", "known_error": "In our tests on over 100 crystals, our DFT code's and VASP's mean charges of an element differed by 0.01 e in the median, and by about 0.3 e at most, in perchlorates, where our DFT code's match a calculation with all the electrons."}, "notes": ["Sites are numbered by element in the order of the structure's list, and are given only where an element's atoms differ by 0.05 e or more.", "A Bader charge is not an oxidation state: in a salt it's usually smaller, and in an alloy it also counts how the atoms share the space.", "Our own script averages the atoms' charges, and gives any maximum of the density on a bond between two like atoms of a non-metal or metalloid to those atoms.", "The remaining notes are on the crystal's structure and ground state.", "The gap in r²SCAN+rVV10 is typically 20 to 30% too narrow, by our tests."], "values": {"mean_charges_e": {"N": -1.33, "H": 0.11, "Cd": 1.15, "C": 0.23, "Br": -0.62, "Cl": -0.23}, "charges_of_unlike_sites_e": {"C1": 0.01, "C2": -0.02, "C3": 0.53, "C4": 0.58, "C5": 0.06}, "mean_basin_volumes_Å3": {"N": 13.8, "H": 6.1, "Cd": 16.2, "C": 10.4, "Br": 35.5, "Cl": 31.6}}, "structure": {"cell": {"a": 3.867, "b": 14.541, "c": 11.764, "beta": 89.39}, "sites": [["N", "4e", 0.0118, 0.1604, 0.9532], ["H", "4e", -0.0017, 0.0808, 0.377], ["H", "4e", 0.2349, 0.6979, 0.2563], ["H", "4e", 0.2141, 0.636, 0.7017], ["H", "4e", 0.2411, 0.1971, 0.1045], ["Cd", "2a", 0, 0, 0], ["C", "4e", 0.0025, 0.1533, 0.398], ["C", "4e", 0.1251, 0.7189, 0.1761], ["C", "4e", 0.1153, 0.689, 0.646], ["C", "4e", 0.1363, 0.2227, 0.0255], ["C", "4e", 0.1358, 0.184, 0.5003], ["Br", "4e", 0.5033, 0.5306, 0.3358], ["Cl", "4e", 0.3006, 0.1074, 0.5983]], "relaxed_in": "r²SCAN+rVV10", "starting_structure": "a measured one from the Crystallography Open Database"}, "ground_state": {"method": "r²SCAN+rVV10", "program": "our DFT code", "energy_above_hull_meV_per_atom": 297, "magnetic_order": "none"}, "run_times": {"this_property": ["Our DFT code, r²SCAN+rVV10 single point with Bader charges (50 atoms, 64 k-points): 32 s on 16 vCPUs (AMD EPYC)."]}}